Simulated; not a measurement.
{"formula": "Y8RhPd2", "space_group": "C2/m", "property": "magnetic moments under pressure", "method": {"name": "r²SCAN, from cells of slightly less and more volume with the shape and atoms relaxed, at 0 K", "program": "dft", "known_error": "In our tests of r²SCAN on three strongly magnetic metals, the net moment's fall with pressure was within 12% of the measured one in two of them, but three times too small in YFe₂, and in 29 crystals whose d ln m/d ln V was 1 or more, another meta-GGA found no magnetic order in half, and typically differed by a factor of two in the rest."}, "caution": "The crystal's structure or ground state is in some doubt; see the notes after the results.", "structure": {"cell": {"a": 17.342, "b": 5.129, "c": 6.74, "beta": 105.8}, "sites": [["Y", "4i", 0.0897, 0, 0.4395], ["Y", "4i", 0.165, 0, 0.9741], ["Y", "4i", 0.2976, 0, 0.681], ["Y", "4i", 0.4663, 0, 0.2088], ["Rh", "2a", 0, 0, 0], ["Pd", "4i", 0.3115, 0, 0.2782]], "relaxed_in": "r²SCAN", "starting_structure": "a calculated one from the Alexandria database"}, "values": {"log_moment_slope_with_log_volume": -0.83, "hydrostatic_bulk_modulus_GPa": 58.5}, "ground_state": {"method": "r²SCAN", "program": "dft", "energy_above_hull_meV_per_atom": 59, "magnetic_order": "ferromagnetic"}, "notes_on_the_results": {"notes": ["With 2% less and more volume (steps of 0.02 in ln V), and the shape and atoms relaxed, in the same magnetic order, the pressure changes by +1.22 and −1.12 GPa, which is a bulk modulus of 58.5 GPa. Each 1% of volume changes a by 0.36%, b by 0.31% and c by 0.23%, and the angles too.", "The integral of the spin density's size, which is 0.09 μB per atom, changes by +1.75% when squeezed and by −1.55% when stretched, so d ln m/d ln V is −0.83. The net moment changes by +0.036 and −0.030 μB per formula unit.", "The remaining notes are on the crystal's structure and ground state.", "DFT often gives a metal weak moments that the real one lacks, so this one's may not be real."]}, "run_times": {"this_property": ["r²SCAN relaxation in a fixed cell, 7 runs (11 atoms, 360 k-points, spin-polarised): from 1.7 min (3 steps) to 4.7 min (5 steps) on 16 vCPUs (Intel Xeon), summing to 22 min."]}}